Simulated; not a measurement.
{"formula": "La2Pt3ZnGe4", "space_group": "P-4m2", "property": "electric field gradients and quadrupole couplings", "method": {"name": "r²SCAN", "program": "dft", "known_error": "These runs use's own PAW data, which differ from the ground state's."}, "notes": ["The gradients are for atoms at rest. Vzz is the tensor's principal value of largest size. A coupling is the size of eQVzz/h, for the isotope's tabulated quadrupole moment Q (Stone, IAEA, INDC(NDS)-0833, 2021). A site's number counts its element's sites in the structure's order.", "Spin–orbit coupling is left out, which can move the gradients at and beside Pt. In our tests it moved some heavy elements' by next to nothing, and Bi's in Bi₂Se₃ by over half."], "caution": "Some of these results are doubtful; see the notes after them.", "values": {"sites": {"La": {"Vzz_1e21_V_per_m2": 4.74, "asymmetry": 0.67, "isotope": "139La", "quadrupole_coupling_size_MHz": 23.6, "highest_NQR_line_MHz": 4.82}, "Pt1": {"Vzz_1e21_V_per_m2": -10.3, "asymmetry": 0.0, "Vzz_axis": "along c"}, "Pt2": {"Vzz_1e21_V_per_m2": -3.7, "asymmetry": 0.49, "Vzz_axis": "along c (towards a neighbouring Ge)"}, "Zn": {"Vzz_1e21_V_per_m2": -3.27, "asymmetry": 0.0, "isotope": "67Zn", "quadrupole_coupling_size_MHz": 9.64, "highest_NQR_line_MHz": 2.89}, "Ge1": {"Vzz_1e21_V_per_m2": -7.41, "asymmetry": 0.0, "isotope": "73Ge", "quadrupole_coupling_size_MHz": 35.1, "highest_NQR_line_MHz": 5.85}, "Ge2": {"Vzz_1e21_V_per_m2": -6.86, "asymmetry": 0.0, "isotope": "73Ge", "quadrupole_coupling_size_MHz": 32.5, "highest_NQR_line_MHz": 5.42}, "Ge3": {"Vzz_1e21_V_per_m2": -1.46, "asymmetry": 0.09, "isotope": "73Ge", "quadrupole_coupling_size_MHz": 6.9, "highest_NQR_line_MHz": 1.15}}}, "structure": {"cell": {"a": 4.364, "c": 10.231}, "sites": [["La", "2g", 0, 0.5, 0.2517], ["Pt", "1a", 0, 0, 0], ["Pt", "2g", 0, 0.5, 0.6215], ["Zn", "1b", 0.5, 0.5, 0], ["Ge", "1c", 0.5, 0.5, 0.5], ["Ge", "1d", 0, 0, 0.5], ["Ge", "2g", 0, 0.5, 0.8656]], "relaxed_in": "r²SCAN", "starting_structure": "a calculated one from the Alexandria database"}, "ground_state": {"method": "r²SCAN", "program": "dft", "energy_above_hull_meV_per_atom": 0, "magnetic_order": "none"}, "notes_on_the_results": {"notes": ["At Pt2, a coarser mesh of k-points changes the gradient by 5%.", "By Löwdin's projections in the DFT code, Pt1's d orbitals hold 9.05 electrons, and dxy + dx²−y² − (dxz + dyz)/2 − dz² is +0.05, with z along the axis of Vzz; Pt2's d orbitals hold 8.93 electrons, and dxy + dx²−y² − (dxz + dyz)/2 − dz² is −0.06, with z along the axis of Vzz. These counts move charge from anions to cations, so they compare only between sites with like neighbours, and to about 0.03 electron. A positive imbalance makes Vzz more positive, but uneven p orbitals, which aren't counted, often outweigh it.", "The gradient at Pt1 and Pt2 is what is left of large parts that cancel.", "At La, Zn, Ge1, Ge2 and Ge3, a coarser mesh of k-points may change the gradient by up to a quarter, or by 0.04 × 10²¹ V/m² where it is small.", "We haven't compared a gradient at Pt1 and Pt2 with measurement, so the known error doesn't cover it."]}, "run_times": {"this_property": ["r²SCAN single point with electric field gradients (10 atoms, 2,028 k-points): 3.3 min on 4 vCPUs (Intel Xeon).", "r²SCAN single point with electric field gradients on a coarser k-mesh as a check (10 atoms, 968 k-points): 72 s on 4 vCPUs (Intel Xeon).", "r²SCAN single point (10 atoms, 432 k-points): 46 s on 4 vCPUs (AMD EPYC).", "Together these used 21 vCPU-minutes."]}}